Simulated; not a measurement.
{"material": "amorphous Si₈₅Ca₁₅ oxynitride with 52% N", "nominal_atomic_percent": {"Ca": 6.08, "N": 30.93, "O": 28.55, "Si": 34.44}, "how_its_cells_were_made": "The learned potential PET-MAD-S 1.6 cooled 6 melts of about 99 atoms (starting temperature 3700 to 4200 K) at 81 to 93 K/ps, with its pressure corrected to DFT's, to 45% of their starting temperature, and then to 300 K in a few ps. VASP, in r²SCAN+rVV10 without spin, then relaxed each glass's atoms and volume at 0 K. Springs kept the hot anions from pairing. So fast a quench leaves more disorder than a real glass has, and the composition may really crystallise or unmix.", "cell": "Number 3 of 6. One cell's values scatter about the glass's.", "atoms_in_the_cell": {"Ca": 6, "N": 30, "O": 29, "Si": 34}, "structure": {"method": "A learned potential's quench, last relaxed in r²SCAN+rVV10 by our DFT code.", "cubic_cell_side_angstrom": 10.544, "positions_angstrom": {"Ca": [[9.57, 6.29, 8.88], [6.59, 5.44, 1.34], [6.25, 3.33, 5.28], [5.04, 5.52, 8.36], [2.34, 9.27, 2.07], [6.61, 9.55, 3.84]], "N": [[5.62, 7.47, 4.09], [3.2, 9.91, 6.82], [2.16, 5.02, 3.34], [9.35, 6.2, 6.51], [7.47, 3.65, 3.0], [3.1, 3.04, 8.41], [8.41, 4.16, 8.57], [2.28, 1.11, 4.85], [3.9, 2.97, 3.2], [0.44, 4.07, 6.78], [6.15, 1.33, 1.99], [8.95, 1.54, 1.73], [4.59, 4.96, 5.0], [10.12, 4.7, 4.08], [0.09, 10.48, 3.49], [0.81, 4.7, 9.27], [4.46, 2.11, 0.32], [8.46, 0.18, 7.01], [7.66, 1.17, 4.33], [0.97, 2.48, 2.79], [9.82, 0.31, 9.76], [0.7, 9.28, 5.49], [4.12, 8.41, 9.23], [9.32, 7.62, 0.51], [1.38, 6.4, 5.47], [1.76, 7.79, 7.87], [8.25, 8.44, 8.64], [7.27, 1.78, 9.96], [0.47, 7.53, 3.02], [4.41, 8.33, 1.57]], "O": [[6.33, 6.32, 6.62], [6.19, 4.46, 10.0], [10.23, 1.43, 5.56], [7.88, 9.91, 0.58], [4.56, 0.75, 8.51], [0.47, 4.94, 1.41], [4.7, 10.39, 4.46], [7.6, 5.62, 4.71], [5.51, 10.16, 10.46], [8.39, 2.91, 6.24], [6.55, 7.71, 0.07], [2.99, 7.57, 3.57], [5.85, 3.07, 7.92], [4.52, 5.67, 2.38], [1.71, 9.21, 10.19], [8.86, 8.49, 3.32], [10.1, 2.09, 8.05], [0.75, 0.22, 1.24], [7.77, 8.32, 5.91], [5.96, 9.46, 7.38], [1.93, 1.37, 9.96], [4.44, 1.83, 6.17], [2.81, 5.34, 7.54], [2.66, 3.9, 0.45], [0.72, 10.33, 7.88], [2.24, 6.62, 10.46], [3.97, 7.21, 6.35], [3.22, 0.85, 2.31], [8.56, 6.01, 2.39]], "Si": [[3.73, 0.43, 5.53], [7.07, 3.37, 9.16], [4.51, 7.31, 2.88], [8.53, 0.82, 0.2], [1.7, 4.16, 7.98], [7.59, 1.97, 2.82], [0.01, 5.34, 5.71], [10.37, 8.87, 3.97], [5.14, 6.51, 5.38], [1.53, 5.07, 0.14], [8.48, 4.85, 3.58], [3.01, 2.57, 10.09], [7.87, 6.65, 5.97], [1.71, 6.6, 3.82], [4.48, 9.7, 8.01], [0.92, 0.13, 10.17], [5.16, 8.61, 0.14], [8.08, 8.48, 10.3], [9.45, 7.36, 2.14], [9.78, 0.52, 8.08], [0.75, 0.41, 4.96], [2.45, 7.93, 9.46], [5.88, 1.15, 0.22], [1.58, 9.27, 6.98], [2.51, 1.93, 3.38], [4.44, 2.19, 7.76], [0.75, 4.21, 2.88], [9.45, 3.44, 7.47], [3.84, 4.65, 3.54], [4.53, 1.88, 2.04], [10.49, 1.14, 2.3], [7.6, 9.21, 7.32], [2.48, 6.69, 6.72], [8.6, 1.35, 5.69]]}}, "density": {"method": "The volume that VASP's r²SCAN+rVV10 gave after the learned potential's quench.", "known_error": "It was 4% from the measured density (root mean square) in 45 oxide glasses and dense films.", "g_per_cm3": 2.95}, "thermal_conductivity": {"method": "Calculated by the harmonic theory of Allen and Feldman, in r²SCAN+rVV10 without spin, by our plane-wave PAW DFT code. That relaxed the cell's atoms again at its volume, to 0.003 eV/Å, and found its force constants by perturbation theory, at 500 eV and Γ. They were interpolated to 4×4×4 wavevectors, with the long-ranged forces of the Born charges. A mode's diffusivity sums its couplings to the others by the heat flux, and we gave that sum's delta function a Gaussian's standard deviation of 1.6 meV, which is four spacings of the lower half of the modes. The modes have Bose–Einstein statistics, and the structure is frozen at every temperature. Anharmonicity, the long free paths of sound waves, any electrons' heat and a film's interfaces are left out.", "known_error": "It usually reads low, and it failed its check on films. For about 55 bulk oxide glasses at room temperature, it gave a median 0.8 of the measured value, and 0.65 to 1.1 for eight in ten. About a quarter of those were measured as diffusivities, which we multiplied by our own heat capacities. For 19 oxide and nitride films the median was 0.8 too, but that range was 0.5 to 1.6, and it predicted the changes between one laboratory's films no better than assuming none. In–Zn and In–Ga–Zn oxides read 0.45 to 0.75, and no oxide of Hf or Zr could be checked. Other temperatures are nearly unchecked, and the cold values can be much lower still, as Si₃N₄'s was at 100 K.", "at_300_k_w_per_m_k": 1.19, "along_x_y_and_z_at_300_k_w_per_m_k": [1.25, 1.15, 1.15], "by_temperature_w_per_m_k": {"100 K": 0.484, "150 K": 0.743, "200 K": 0.936, "250 K": 1.08, "300 K": 1.19, "400 K": 1.33, "500 K": 1.42, "600 K": 1.47}}, "dielectric_response": {"method": "Perturbation theory in r²SCAN+rVV10 by our DFT code, on a shifted 2×2×2 mesh, with the ions' part from the harmonic modes at Γ. One soft mode can dominate that part in a cell.", "known_error": "These weren't themselves checked against measurements. In 356 oxide cells both constants were a median 2% above those of a method in VASP, whose static constant erred by about 25% against measured oxides. That one was 1.6 to 1.8 times too high for five of nine films with much La or Zr, and only 0.4 to 0.6 of the four highest measured constants, those of Nb₂O₅, SrTa₂O₆, LaLuO₃ and a bismuth borate.", "electronic_dielectric_constant": 3.34, "static_dielectric_constant": 8.87, "mean_born_charges_e": {"Ca": 2.48, "N": -2.28, "O": -1.97, "Si": 3.26}}, "run_times": ["r²SCAN+rVV10 relaxation, perturbation theory with a field and Allen–Feldman sums in our DFT code (99 atoms): 363 s on 16 vCPUs (AMD EPYC)."]}